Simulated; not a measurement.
{"series": "Ge on Sb's site in different crystals", "what_changes": "the host, in order of its band gap", "about": "These values are gathered from the members' own records, and the series may have further members that aren't given here. A pair of members is compared in the methods that have both. The methods disagree on it if two put it in opposite orders, each by more than any stated margin, and it's otherwise too close to tell if one is within that margin. Signs are counted likewise. A percentage is null where the mean size is within the margin. Agreement between methods doesn't show that they're right.", "quantities": [{"quantity": "the donor level, at which it stops being positive, in eV below the conduction-band bottom", "methods_and_checks": ["Each member is one guest atom in a supercell at one k-point, corrected for the cell's size, and usually by a larger cell in r²SCAN, which in narrow gaps has four. With VASP its structures were searched for in PBEsol and relaxed in r²SCAN, with rVV10 where that is named. The hybrids HSE06 and DD-RSH-CAM, in our DFT code, start mainly from those and from each other's, and r²SCAN's levels are set against HSE06's band edges, so the three aren't independent. Spin–orbit coupling is left out. Where an element has several sites, members may be on different ones. A value that isn't settled is left out, and the members' own records have further doubts. On 104 measured levels r²SCAN was 14% of the gap off on average, which passed our mark. It missed on 3d metals on a site and in Ge. On 105 measured levels HSE06 was 13% of the gap off on average, which passed our mark. It missed on 3d metals on a site, on interstitials and in Ge. On 98 measured levels DD-RSH-CAM was 16% of the gap off on average, which passed our mark. It missed on 3d metals on a site, on interstitials, in Ge, on single acceptors, on interstitial hydrogen and on 3d metals. The tests of the method as it's run here weren't blind: the calculation, and our rules for which values count, were refined after results on those cases had been seen, though nothing was fitted to them. In earlier blind tests against measurement, all three passed our mark on hydrogen and missed it on single donors, and r²SCAN passed it on 3d metals and missed it on single acceptors. A level in the gap is never negative, so the tally of signs says nothing here."], "members": [{"member": "InSb (F-43m)", "note": "None was found in each method."}, {"member": "Sb2Te3 (R-3m)", "note": "None was found in each method."}, {"member": "BiSbTe3 (P2/m)", "note": "None was found in each method."}, {"member": "GaSb (F-43m)", "note": "None was found in each method."}, {"member": "GaAlSb2 (P-4m2)", "note": "None was found in each method."}, {"member": "Al2SbAs (P-4m2)", "note": "None was found in each method. It has no larger supercell."}, {"member": "Sb2Se3 (Pnma)", "note": "It is (+3/−1) in each method.", "r²SCAN+rVV10": 0.99, "HSE06": 0.94, "DD-RSH-CAM": 0.91}, {"member": "Al4Sb3As (P-43m)", "note": "None was found in each method."}, {"member": "Al8SbAs7 (F-43m)", "note": "None was found in each method."}, {"member": "AlSb (F-43m)", "note": "None was found in each method."}, {"member": "Sb2S3 (Pnma)", "note": "It is (+1/−1) in each method.", "r²SCAN+rVV10": 1.15, "HSE06": 1.11, "DD-RSH-CAM": 1.07}], "agreement": {"margin": 0.05, "all methods": {"on_each_member's_sign": {"agree": 2, "disagree": 0}, "on_each_pair's_order": {"agree": 1, "disagree": 0}}, "HSE06 against r²SCAN+rVV10": {"on_each_member's_sign": {"agree": 2, "disagree": 0}, "on_each_pair's_order": {"agree": 1, "disagree": 0}, "mean_difference": -0.045, "mean_absolute_difference_as_percent_of_the_mean_size": 4.2, "mean_absolute_difference_in_changes_between_members_as_percent_of_their_mean_size": 6.3}, "DD-RSH-CAM against r²SCAN+rVV10": {"on_each_member's_sign": {"agree": 2, "disagree": 0}, "on_each_pair's_order": {"agree": 1, "disagree": 0}, "mean_difference": -0.08, "mean_absolute_difference_as_percent_of_the_mean_size": 7.5, "mean_absolute_difference_in_changes_between_members_as_percent_of_their_mean_size": 0.0}}}, {"quantity": "the acceptor level, at which it turns negative, in eV above the valence-band top", "methods_and_checks": ["Each member is one guest atom in a supercell at one k-point, corrected for the cell's size, and usually by a larger cell in r²SCAN, which in narrow gaps has four. With VASP its structures were searched for in PBEsol and relaxed in r²SCAN, with rVV10 where that is named. The hybrids HSE06 and DD-RSH-CAM, in our DFT code, start mainly from those and from each other's, and r²SCAN's levels are set against HSE06's band edges, so the three aren't independent. Spin–orbit coupling is left out. Where an element has several sites, members may be on different ones. A value that isn't settled is left out, and the members' own records have further doubts. On 104 measured levels r²SCAN was 14% of the gap off on average, which passed our mark. It missed on 3d metals on a site and in Ge. On 105 measured levels HSE06 was 13% of the gap off on average, which passed our mark. It missed on 3d metals on a site, on interstitials and in Ge. On 98 measured levels DD-RSH-CAM was 16% of the gap off on average, which passed our mark. It missed on 3d metals on a site, on interstitials, in Ge, on single acceptors, on interstitial hydrogen and on 3d metals. The tests of the method as it's run here weren't blind: the calculation, and our rules for which values count, were refined after results on those cases had been seen, though nothing was fitted to them. In earlier blind tests against measurement, all three passed our mark on hydrogen and missed it on single donors, and r²SCAN passed it on 3d metals and missed it on single acceptors. A level in the gap is never negative, so the tally of signs says nothing here."], "members": [{"member": "InSb (F-43m)", "note": "A hydrogen-like model gives it in each method.", "r²SCAN+rVV10": 0.02, "HSE06": 0.02, "DD-RSH-CAM": 0.02}, {"member": "Sb2Te3 (R-3m)", "note": "A hydrogen-like model gives it in each method.", "r²SCAN+rVV10": 0.0, "HSE06": 0.0, "DD-RSH-CAM": 0.0}, {"member": "BiSbTe3 (P2/m)", "note": "A hydrogen-like model gives it in each method.", "r²SCAN+rVV10": 0.0, "HSE06": 0.0, "DD-RSH-CAM": 0.0}, {"member": "GaSb (F-43m)", "note": "A hydrogen-like model gives it in each method.", "r²SCAN+rVV10": 0.02, "HSE06": 0.02, "DD-RSH-CAM": 0.02}, {"member": "GaAlSb2 (P-4m2)", "note": "A hydrogen-like model gives it in each method.", "r²SCAN+rVV10": 0.02, "HSE06": 0.02, "DD-RSH-CAM": 0.02}, {"member": "Al2SbAs (P-4m2)", "note": "It has no larger supercell.", "r²SCAN+rVV10": 0.34, "HSE06": 0.22, "DD-RSH-CAM": 0.29}, {"member": "Sb2Se3 (Pnma)", "note": "It is (+3/−1) in each method.", "r²SCAN+rVV10": 0.43, "HSE06": 0.5, "DD-RSH-CAM": 0.46}, {"member": "Al4Sb3As (P-43m)", "note": "It is probably shallower than is given in r²SCAN+rVV10. A spread carrier makes it less sure in HSE06 and DD-RSH-CAM.", "r²SCAN+rVV10": 0.11, "HSE06": 0.22, "DD-RSH-CAM": 0.29}, {"member": "Al8SbAs7 (F-43m)", "note": "It is probably shallower than is given in r²SCAN. A spread carrier makes it less sure in HSE06 and DD-RSH-CAM.", "r²SCAN": 0.22, "HSE06": 0.34, "DD-RSH-CAM": 0.44}, {"member": "AlSb (F-43m)", "note": "A hydrogen-like model gives it in each method.", "r²SCAN+rVV10": 0.06, "HSE06": 0.06, "DD-RSH-CAM": 0.06}, {"member": "Sb2S3 (Pnma)", "note": "It is (+1/−1) in each method.", "r²SCAN+rVV10": 0.68, "HSE06": 0.72, "DD-RSH-CAM": 0.74}], "agreement": {"margin": 0.05, "all methods": {"on_each_member's_sign": {"agree": 6, "disagree": 0, "too_close_to_tell": 5}, "on_each_pair's_order": {"agree": 39, "disagree": 0, "too_close_to_tell": 16}}, "DD-RSH-CAM against HSE06": {"on_each_member's_sign": {"agree": 6, "disagree": 0, "too_close_to_tell": 5}, "on_each_pair's_order": {"agree": 40, "disagree": 0, "too_close_to_tell": 15}, "mean_difference": 0.02, "mean_absolute_difference_as_percent_of_the_mean_size": 14.2, "mean_absolute_difference_in_changes_between_members_as_percent_of_their_mean_size": 17.2}, "r²SCAN+rVV10 against HSE06": {"on_each_member's_sign": {"agree": 5, "disagree": 0, "too_close_to_tell": 5}, "on_each_pair's_order": {"agree": 30, "disagree": 0, "too_close_to_tell": 15}, "mean_difference": -0.01, "mean_absolute_difference_as_percent_of_the_mean_size": 19.1, "mean_absolute_difference_in_changes_between_members_as_percent_of_their_mean_size": 23.8}}}, {"quantity": "formation energy from the elements at 0 K, with the Fermi level in mid-gap, in eV", "methods_and_checks": ["The guest comes from its element at 0 K, and any atom that it replaces returns to its own, so no compound limits their chemical potentials. The Fermi level is in the middle of HSE06's gap, and each method has its own lowest charge there. The elements have r²SCAN's structures and magnetic orders in each method, but for weak moments and moves worth under 0.05 eV, and any change that r²SCAN found in a larger supercell is added in each. Unless it's noted otherwise, the r²SCAN and rev-vdW-DF2 values are VASP's, shifted by our DFT code's difference from it on single points in r²SCAN. The HSE06 value comes from the same code and supercells as its levels, with no dispersion forces. The rev-vdW-DF2 value comes from single points in VASP on r²SCAN's structures and spins, at each charge within 0.5 eV of the lowest in r²SCAN. HSE06's and rev-vdW-DF2's formation energies haven't been checked against measurements."], "members": [{"member": "InSb (F-43m)", "r²SCAN+rVV10": 0.89, "HSE06": 0.91, "rev-vdW-DF2": 0.61}, {"member": "Sb2Te3 (R-3m)", "r²SCAN+rVV10": 0.01, "HSE06": -0.06, "rev-vdW-DF2": -0.18}, {"member": "BiSbTe3 (P2/m)", "r²SCAN+rVV10": 0.18, "HSE06": 0.12, "rev-vdW-DF2": -0.01}, {"member": "GaSb (F-43m)", "r²SCAN+rVV10": 0.34, "HSE06": 0.35, "rev-vdW-DF2": 0.08}, {"member": "GaAlSb2 (P-4m2)", "r²SCAN+rVV10": 0.57, "HSE06": 0.58, "rev-vdW-DF2": 0.31}, {"member": "Al2SbAs (P-4m2)", "note": "It has no larger supercell.", "r²SCAN+rVV10": 0.83, "HSE06": 0.85, "rev-vdW-DF2": 0.58}, {"member": "Sb2Se3 (Pnma)", "r²SCAN+rVV10": 0.35, "HSE06": 0.3, "rev-vdW-DF2": 0.17}, {"member": "Al4Sb3As (P-43m)", "r²SCAN+rVV10": 0.76, "HSE06": 0.78, "rev-vdW-DF2": 0.51}, {"member": "Al8SbAs7 (F-43m)", "r²SCAN": 0.8, "HSE06": 0.84, "rev-vdW-DF2": 0.56}, {"member": "AlSb (F-43m)", "r²SCAN+rVV10": 0.57, "HSE06": 0.56, "rev-vdW-DF2": 0.31}, {"member": "Sb2S3 (Pnma)", "r²SCAN+rVV10": 0.34, "HSE06": 0.23, "rev-vdW-DF2": 0.12}], "agreement": {"margin": 0.1, "all methods": {"on_each_member's_sign": {"agree": 8, "disagree": 0, "too_close_to_tell": 3}, "on_each_pair's_order": {"agree": 44, "disagree": 0, "too_close_to_tell": 11}}, "rev-vdW-DF2 against HSE06": {"on_each_member's_sign": {"agree": 8, "disagree": 0, "too_close_to_tell": 3}, "on_each_pair's_order": {"agree": 44, "disagree": 0, "too_close_to_tell": 11}, "mean_difference": -0.218, "mean_absolute_difference_as_percent_of_the_mean_size": 43.0, "mean_absolute_difference_in_changes_between_members_as_percent_of_their_mean_size": 21.4}, "r²SCAN+rVV10 against HSE06": {"on_each_member's_sign": {"agree": 9, "disagree": 0, "too_close_to_tell": 1}, "on_each_pair's_order": {"agree": 39, "disagree": 0, "too_close_to_tell": 6}, "mean_difference": 0.022, "mean_absolute_difference_as_percent_of_the_mean_size": 8.0, "mean_absolute_difference_in_changes_between_members_as_percent_of_their_mean_size": 13.6}}}]}